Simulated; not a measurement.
{"formula": "Bi2MgO4", "space_group": "C2/m", "property": "large polarons", "method": {"name": "r²SCAN, by Fröhlich's model and Feynman's solution of it, from the band masses, the Born charges and the vibrations at Γ", "program": "dft", "known_error": "In our tests on six simple semiconductors and halides, the electrons' coupling lay within 20% of the value that follows from measurements in five (listed by Devreese, arXiv:cond-mat/0004497) and was half of it in CuCl (whose measured phonon we took from memory), and holes, edges of d or f bands and compounds of Pb, Bi or Po weren't tested."}, "notes": ["Spin–orbit coupling is left out. Where an edge is made of the levels of Bi, other than s levels, it can change that carrier's mass severalfold, and the other values change with the mass.", "Masses are in electron masses, at the polar phonons' energy from each band edge, and α is the Fröhlich coupling. The model leaves out short-range forces, which can trap a carrier whatever its α.", "Here k is in the reciprocal vectors of the cell that is given."], "caution": "The crystal's structure or ground state is in some doubt; see the notes after the results.", "structure": {"cell": {"a": 10.306, "b": 3.365, "c": 6.701, "beta": 115.17}, "sites": [["Bi", "4i", 0.2051, 0, 0.2265], ["Mg", "2c", 0, 0, 0.5], ["O", "4i", 0.1679, 0, 0.8056], ["O", "4i", 0.3779, 0, 0.5502]], "relaxed_in": "r²SCAN", "starting_structure": "a calculated one from the Materials Project"}, "values": {"electron_frohlich_coupling": 1.91, "electron_polaron_binding_meV": 105, "electron_polaron_mass_m_e": 0.7, "hole_frohlich_coupling": 3.44, "hole_polaron_binding_meV": 196, "hole_polaron_mass_m_e": 3.7, "mean_longitudinal_polar_phonon_meV": 54}, "ground_state": {"method": "r²SCAN", "program": "dft", "energy_above_hull_meV_per_atom": 49, "magnetic_order": "none"}, "notes_on_the_results": {"notes": ["ε∞ is 4.85 and ε₀ is 27.6, and 1/ε∞ − 1/ε₀, as a mean over directions, is 0.165. The longitudinal polar modes that screen most lie between 30 and 74 meV.", "Electrons, at the zone-boundary point k = (1, 0, 0): the conductivity mass is 0.47, and α uses ⟨√m⟩² = 0.51. Summed over the polar modes, α is 1.91, and with a mean phonon of 54 meV the length √(ħ/2mω) is 11.9 Å. The polaron is bound by 105 meV, and its mass is 0.70. By direction and band, the masses run from about 0.32 to 1.2 or more, so one mass stands for them only roughly.", "Holes, at a point near k = (0.58, 0, −0.39): the conductivity mass is 1.5, and α uses ⟨√m⟩² = 1.7. Summed over the polar modes, α is 3.44, and with a mean phonon of 54 meV the length √(ħ/2mω) is 6.5 Å. The polaron is bound by 196 meV, and its mass is 3.7. With the band's anisotropy, the coupling is taken to add to the polaron's mass as α = 3.95 would in a round band. By direction and band, the masses run from about 0.80 to 3.3 or more, so one mass stands for them only roughly.", "The remaining notes are on the crystal's structure and ground state.", "The crystal's relaxation began in space group C2/m with 14 atoms in the primitive cell, and ended within 0.03 Å of a smaller cell in that group.", "Another structure of this formula, one built by analogy with a form of MgSb₂O₄, in space group P4_2/mbc, lies 39 meV per atom below the crystal.", "Without spin–orbit coupling, a wide gap in r²SCAN of an oxide of Bi is typically within about 10% of the measured edge of absorption."]}, "run_times": {"this_property": ["r²SCAN DFPT Γ-point phonons, permittivity and Born charges with their ground state (7 atoms, 108 k-points, further k-points of its own for the field's response): 13 s on 16 vCPUs (AMD EPYC).", "r²SCAN single point with band energies, 3 runs (7 atoms, 108 k-points): from 7 s (bands at 1 k-point) to 13 s (bands at 197 k-points) on 4 vCPUs (AMD EPYC), summing to 28 s.", "Together these used 5.3 vCPU-minutes."]}}